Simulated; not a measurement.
{"series": "XPS lines: Interstitial O, in a stack of monoclinic HfO₂(010) between TiN(001) electrodes with 7.5 more O per nm², by its depth", "what_changes": "its depth. The atom with the hole differs too, as each member says", "about": "These values are gathered from the members' own records, and the series may have further members that aren't given here. A pair of members is compared in the methods that have both. The methods disagree on it if two put it in opposite orders, each by more than any stated margin, and it's otherwise too close to tell if one is within that margin. Signs are counted likewise. A percentage is null where the mean size is within the margin. Agreement between methods doesn't show that they're right.", "quantities": [{"quantity": "the change that the defect makes in an atom's N 1s binding energy, in eV", "methods_and_checks": ["XPS binding energies by ΔSCF in VASP 6.6.1, with plane waves to 420 eV and PAW potentials, in the meta-GGA r²SCAN, the meta-GGA LAK and the GGA PBEsol, each self-consistent. A binding energy is the total energy with one core electron taken from one atom, less the ground state's, with the atoms held. The valence electrons relax about the hole. The hole is spherical and has no spin, and the other core electrons are frozen, so there are no multiplets, spin–orbit splittings, satellites or widths. The structures were relaxed beforehand in our DFT code's r²SCAN. The runs have the one k-point (¼, ¼, 0), 0.2 eV of Gaussian smearing and no spin. The electron goes to the Fermi level, so the cell stays neutral. The hole's periodic images are removed by this study's own model of a Gaussian charge between grounded plates, with the oxide's calculated optical permittivity. The metal's electrons screen the hole, partly on its own atom, whose gain is counted in the bands within about 1 eV of the Fermi level. Holes are made only in the metal and within about 5.5 Å of it, since in so small a cell a further one and its images can pull the oxide's conduction band down to the Fermi level. The defect has the lowest form that a search found near its site, from starts that were built by rule or proposed by learned potentials. It's named as it was built, and its bonds show what it became. Only a few of the added and near atoms have a hole. Most near ones were picked for a bond to an added atom or for the largest change of their potential in our DFT code, so they aren't typical. The Fermi level sets its charge. Its own images are removed by that model too, with the static permittivity and a charge that is fitted to the far atoms' levels. Each binding energy is calculated as a difference from the same line in a gas, and put on an absolute scale by the measured N 1s at 405.56 eV in NH₃ (as given in Huang, J. Chem. Theory Comput., 20, 7990, 2024). A shift uses no measured value. Against measurements, this study's HSE06 values (r²SCAN's at metals) were off on average by 0.32 eV (28.4%) in 55 shifts of atoms at interfaces or defects (with the right sign in 50 of the 51 of 0.3 eV or more), 0.33 eV (12.1%) in 16 shifts between layers (with the right sign in 16 of the 16 of 0.3 eV or more) and 0.42 eV (42% of a typical shift of 1 eV) in 38 lines counted from another element's or from a metal's Fermi level. Our marks are 25% with nine right signs in ten for each of the first two groups, and 0.5 eV for the third. By those, the first misses. Without GeO₂'s values, whose miss led us to change Ge's PAW file, the first group was 0.29 eV (26.6%) off, and the first misses. 49 more measured values have no calculated one. A measured peak's assignment to a bonding is itself often inferred, and some were measured on another shell, as Ga's and Ge's 3d. As a test of the frozen core, HSE06's shifts between gas molecules were set against all-electron ΔSCF in PySCF: N 1s was, on average over 5 shifts, 0.07 eV (2%) off. Each value is one atom's, in one small model, and atoms of one bonding differ by a few tenths of an eV in a glass. The core is frozen but for the hole."], "members": [{"member": "interstitial O, 2.4 Å into the electrode from the electrode's outer plane at interface 1: N73, 2.9 Å from the defect's centre, with bonds to five Ti", "note": "With the defect, the added O305 has taken the site of N90, which has moved by 2.6 Å; 9 bonds beyond the defect's own atoms have formed or broken, so the changes include a rearrangement of the stack.", "r²SCAN": -0.19, "LAK": -0.2, "PBEsol": -0.16}, {"member": "interstitial O, 0.3 Å into the electrode from the electrode's outer plane at interface 1: N100, 2.6 Å from the defect's centre, with bonds to three Ti and one N", "note": "With the defect, N100 lies 2.1 Å from its own site in the clean stack; the added O305 has taken the site of N100; 12 bonds beyond the defect's own atoms have formed or broken, so the changes include a rearrangement of the stack.", "r²SCAN": 1.5, "LAK": 1.54, "PBEsol": 1.39}, {"member": "interstitial O, 0.3 Å into the electrode from the electrode's outer plane at interface 2: N11, 2.6 Å from the defect's centre, with bonds to three Ti and one N", "note": "With the defect, N11 lies 2.1 Å from its own site in the clean stack; the added O305 has taken the site of N11; 12 bonds beyond the defect's own atoms have formed or broken, so the changes include a rearrangement of the stack.", "r²SCAN": 1.5, "LAK": 1.54, "PBEsol": 1.39}], "agreement": {"margin": 0.1, "all methods": {"on_each_member's_sign": {"agree": 3, "disagree": 0}, "on_each_pair's_order": {"agree": 2, "disagree": 0, "too_close_to_tell": 1}}, "LAK against r²SCAN": {"on_each_member's_sign": {"agree": 3, "disagree": 0}, "on_each_pair's_order": {"agree": 2, "disagree": 0, "too_close_to_tell": 1}, "mean_difference": 0.0233, "mean_absolute_difference_as_percent_of_the_mean_size": 2.8, "mean_absolute_difference_in_changes_between_members_as_percent_of_their_mean_size": 3.0}, "PBEsol against r²SCAN": {"on_each_member's_sign": {"agree": 3, "disagree": 0}, "on_each_pair's_order": {"agree": 2, "disagree": 0, "too_close_to_tell": 1}, "mean_difference": -0.0633, "mean_absolute_difference_as_percent_of_the_mean_size": 7.8, "mean_absolute_difference_in_changes_between_members_as_percent_of_their_mean_size": 8.3}}}, {"quantity": "the added atom's O 1s binding energy from the Fermi level, in eV", "methods_and_checks": ["XPS binding energies by ΔSCF in VASP 6.6.1, with plane waves to 420 eV and PAW potentials, in the meta-GGA r²SCAN, the meta-GGA LAK and the GGA PBEsol, each self-consistent. A binding energy is the total energy with one core electron taken from one atom, less the ground state's, with the atoms held. The valence electrons relax about the hole. The hole is spherical and has no spin, and the other core electrons are frozen, so there are no multiplets, spin–orbit splittings, satellites or widths. The structures were relaxed beforehand in our DFT code's r²SCAN. The runs have the one k-point (¼, ¼, 0), 0.2 eV of Gaussian smearing and no spin. The electron goes to the Fermi level, so the cell stays neutral. The hole's periodic images are removed by this study's own model of a Gaussian charge between grounded plates, with the oxide's calculated optical permittivity. The metal's electrons screen the hole, partly on its own atom, whose gain is counted in the bands within about 1 eV of the Fermi level. Holes are made only in the metal and within about 5.5 Å of it, since in so small a cell a further one and its images can pull the oxide's conduction band down to the Fermi level. The defect has the lowest form that a search found near its site, from starts that were built by rule or proposed by learned potentials. It's named as it was built, and its bonds show what it became. Only a few of the added and near atoms have a hole. Most near ones were picked for a bond to an added atom or for the largest change of their potential in our DFT code, so they aren't typical. The Fermi level sets its charge. Its own images are removed by that model too, with the static permittivity and a charge that is fitted to the far atoms' levels. Each binding energy is calculated as a difference from the same line in a gas, and put on an absolute scale by the measured O 1s at 539.9 eV in H₂O (as given in Huang, J. Chem. Theory Comput., 20, 7990, 2024). A shift uses no measured value. Against measurements, this study's HSE06 values (r²SCAN's at metals) were off on average by 0.32 eV (28.4%) in 55 shifts of atoms at interfaces or defects (with the right sign in 50 of the 51 of 0.3 eV or more), 0.33 eV (12.1%) in 16 shifts between layers (with the right sign in 16 of the 16 of 0.3 eV or more) and 0.42 eV (42% of a typical shift of 1 eV) in 38 lines counted from another element's or from a metal's Fermi level. Our marks are 25% with nine right signs in ten for each of the first two groups, and 0.5 eV for the third. By those, the first misses. Without GeO₂'s values, whose miss led us to change Ge's PAW file, the first group was 0.29 eV (26.6%) off, and the first misses. 49 more measured values have no calculated one. A measured peak's assignment to a bonding is itself often inferred, and some were measured on another shell, as Ga's and Ge's 3d. Of the shifts in the first two groups, O's 12 were 0.50 eV (32.1%) off. As a test of the frozen core, HSE06's shifts between gas molecules were set against all-electron ΔSCF in PySCF: O 1s was, on average over 15 shifts, 0.02 eV (1%) off. Each value is one atom's, in one small model, and atoms of one bonding differ by a few tenths of an eV in a glass. The core is frozen but for the hole."], "members": [{"member": "interstitial O, 2.4 Å into the electrode from the electrode's outer plane at interface 1: O305, added, with bonds to five Ti", "note": "With the defect, the added O305 has taken the site of N90, which has moved by 2.6 Å; 9 bonds beyond the defect's own atoms have formed or broken, so the changes include a rearrangement of the stack.", "r²SCAN": 530.87, "LAK": 530.88, "PBEsol": 530.93}, {"member": "interstitial O, 0.3 Å into the electrode from the electrode's outer plane at interface 1: O305, added, with bonds to four Ti", "note": "With the defect, N100 lies 2.1 Å from its own site in the clean stack; the added O305 has taken the site of N100; 12 bonds beyond the defect's own atoms have formed or broken, so the changes include a rearrangement of the stack.", "r²SCAN": 530.37, "LAK": 530.38, "PBEsol": 530.46}, {"member": "interstitial O, 0.3 Å into the electrode from the electrode's outer plane at interface 2: O305, added, with bonds to four Ti", "note": "With the defect, N11 lies 2.1 Å from its own site in the clean stack; the added O305 has taken the site of N11; 12 bonds beyond the defect's own atoms have formed or broken, so the changes include a rearrangement of the stack.", "r²SCAN": 530.37, "LAK": 530.37, "PBEsol": 530.45}], "agreement": {"margin": 0.1, "all methods": {"on_each_member's_sign": {"agree": 3, "disagree": 0}, "on_each_pair's_order": {"agree": 2, "disagree": 0, "too_close_to_tell": 1}}, "LAK against r²SCAN": {"on_each_member's_sign": {"agree": 3, "disagree": 0}, "on_each_pair's_order": {"agree": 2, "disagree": 0, "too_close_to_tell": 1}, "mean_difference": 0.00667, "mean_absolute_difference_as_percent_of_the_mean_size": 0.0, "mean_absolute_difference_in_changes_between_members_as_percent_of_their_mean_size": 2.0}, "PBEsol against r²SCAN": {"on_each_member's_sign": {"agree": 3, "disagree": 0}, "on_each_pair's_order": {"agree": 2, "disagree": 0, "too_close_to_tell": 1}, "mean_difference": 0.0767, "mean_absolute_difference_as_percent_of_the_mean_size": 0.0, "mean_absolute_difference_in_changes_between_members_as_percent_of_their_mean_size": 6.0}}}, {"quantity": "the change that the defect makes in an atom's Ti 2p binding energy, in eV", "methods_and_checks": ["XPS binding energies by ΔSCF in VASP 6.6.1, with plane waves to 420 eV and PAW potentials, in the meta-GGA r²SCAN, the meta-GGA LAK and the GGA PBEsol, each self-consistent. A binding energy is the total energy with one core electron taken from one atom, less the ground state's, with the atoms held. The valence electrons relax about the hole. The hole is spherical and has no spin, and the other core electrons are frozen, so there are no multiplets, spin–orbit splittings, satellites or widths. The structures were relaxed beforehand in our DFT code's r²SCAN. The runs have the one k-point (¼, ¼, 0), 0.2 eV of Gaussian smearing and no spin. The electron goes to the Fermi level, so the cell stays neutral. The hole's periodic images are removed by this study's own model of a Gaussian charge between grounded plates, with the oxide's calculated optical permittivity. The metal's electrons screen the hole, partly on its own atom, whose gain is counted in the bands within about 1 eV of the Fermi level. Holes are made only in the metal and within about 5.5 Å of it, since in so small a cell a further one and its images can pull the oxide's conduction band down to the Fermi level. The defect has the lowest form that a search found near its site, from starts that were built by rule or proposed by learned potentials. It's named as it was built, and its bonds show what it became. Only a few of the added and near atoms have a hole. Most near ones were picked for a bond to an added atom or for the largest change of their potential in our DFT code, so they aren't typical. The Fermi level sets its charge. Its own images are removed by that model too, with the static permittivity and a charge that is fitted to the far atoms' levels. Each binding energy is calculated as a difference from the same line in a gas, and put on an absolute scale by the measured Ti 2p₃/₂ at 465.4 eV in TiCl₄ (as given in Kahk, Faraday Discuss., 236, 364, 2022). A shift uses no measured value. Against measurements, this study's HSE06 values (r²SCAN's at metals) were off on average by 0.32 eV (28.4%) in 55 shifts of atoms at interfaces or defects (with the right sign in 50 of the 51 of 0.3 eV or more), 0.33 eV (12.1%) in 16 shifts between layers (with the right sign in 16 of the 16 of 0.3 eV or more) and 0.42 eV (42% of a typical shift of 1 eV) in 38 lines counted from another element's or from a metal's Fermi level. Our marks are 25% with nine right signs in ten for each of the first two groups, and 0.5 eV for the third. By those, the first misses. Without GeO₂'s values, whose miss led us to change Ge's PAW file, the first group was 0.29 eV (26.6%) off, and the first misses. 49 more measured values have no calculated one. A measured peak's assignment to a bonding is itself often inferred, and some were measured on another shell, as Ga's and Ge's 3d. As a test of the frozen core, HSE06's shifts between gas molecules were set against all-electron ΔSCF in PySCF: Ti 2p was, in one shift, 0.29 eV (7%) too large. Each value is one atom's, in one small model, and atoms of one bonding differ by a few tenths of an eV in a glass. The core is frozen but for the hole."], "members": [{"member": "interstitial O, 2.4 Å into the electrode from the electrode's outer plane at interface 1: Ti72, bonded to the added O, with bonds to five N and one O", "note": "With the defect, the added O305 has taken the site of N90, which has moved by 2.6 Å; 9 bonds beyond the defect's own atoms have formed or broken, so the changes include a rearrangement of the stack.", "r²SCAN": 0.12, "LAK": 0.13, "PBEsol": 0.11}, {"member": "interstitial O, 0.3 Å into the electrode from the electrode's outer plane at interface 1: Ti85, bonded to the added O, with bonds to five N and one O", "note": "With the defect, N100 lies 2.1 Å from its own site in the clean stack; the added O305 has taken the site of N100; 12 bonds beyond the defect's own atoms have formed or broken, so the changes include a rearrangement of the stack.", "r²SCAN": -0.12, "LAK": -0.13, "PBEsol": -0.07}, {"member": "interstitial O, 0.3 Å into the electrode from the electrode's outer plane at interface 2: Ti44, bonded to the added O, with bonds to five N and one O", "note": "With the defect, N11 lies 2.1 Å from its own site in the clean stack; the added O305 has taken the site of N11; 12 bonds beyond the defect's own atoms have formed or broken, so the changes include a rearrangement of the stack.", "r²SCAN": -0.12, "LAK": -0.13, "PBEsol": -0.07}], "agreement": {"margin": 0.1, "all methods": {"on_each_member's_sign": {"agree": 1, "disagree": 0, "too_close_to_tell": 2}, "on_each_pair's_order": {"agree": 2, "disagree": 0, "too_close_to_tell": 1}}, "LAK against r²SCAN": {"on_each_member's_sign": {"agree": 3, "disagree": 0}, "on_each_pair's_order": {"agree": 2, "disagree": 0, "too_close_to_tell": 1}, "mean_difference": -0.00333, "mean_absolute_difference_as_percent_of_the_mean_size": 8.3, "mean_absolute_difference_in_changes_between_members_as_percent_of_their_mean_size": 8.3}, "PBEsol against r²SCAN": {"on_each_member's_sign": {"agree": 1, "disagree": 0, "too_close_to_tell": 2}, "on_each_pair's_order": {"agree": 2, "disagree": 0, "too_close_to_tell": 1}, "mean_difference": 0.03, "mean_absolute_difference_as_percent_of_the_mean_size": 30.6, "mean_absolute_difference_in_changes_between_members_as_percent_of_their_mean_size": 25.0}}}]}